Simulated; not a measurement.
{"formula": "ZrPdAuAl", "space_group": "P6_3mc", "property": "optical response and colour of a metal", "method": {"name": "r²SCAN", "program": "dft", "known_error": "In our tests on 21 metals, its reflectance near 633 nm missed the measured one by 4 percentage points in the median, but by 19 to 28 in copper, TiN and AuAl₂, and in an earlier test by 38 in VN."}, "notes": ["The spectrum is that of independent particles, without local fields or spin–orbit coupling. The free electrons' damping isn't calculated, but taken as 0.1 eV. The transitions between bands are smeared by 0.1 eV, and their lifetimes, which would smooth peaks and dips, are left out.", "A reflectance is a flat surface's at normal incidence, and the colour is that of its mirror reflection in daylight. They and ε are means over polarisations. The film is free-standing and has that mean ε, and the sunlight is AM1.5G. The sphere is far smaller than the wavelength, and a value for a range is a mean over photon energy.", "r²SCAN puts the filled d bands of Au too high, so any transitions from them begin too low, in a true metal by some tenths of an eV.", "The lowest plasmon is taken as the first energy at which ε₁ rises through zero with an ε₂ under 2, or under 5 if that zero is sharp. The strongest peak of energy loss can lie far higher. Over 8 eV ε₁ often grazes zero, so the plasmon can be many eV wide, and another zero could have counted. Its energy hasn't been tested against measurement."], "values": {"unscreened_plasma_energy_of_free_electrons_eV": 3.2, "least_unscreened_plasma_energy_over_polarisations_eV": 2.44, "polarisation_of_plasmon_and_onset": "across c", "lowest_plasmon_eV": 13.8, "interband_onset_eV": null, "reflectance_percent": {"450 nm": 52, "550 nm": 47, "633 nm": 42, "650 nm": 41}, "permittivity_at_633_nm": {"ε1": 13, "ε2": 13}, "interband_ε2": {"0.5 eV": 13, "0.75 eV": 26, "1 eV": 32, "1.25 eV": 20, "1.5 eV": 12, "2 eV": 14, "3 eV": 15, "5 eV": 11}, "colour_CIELAB": {"L*": 74, "a*": -3, "b*": -5, "C*": 6}, "sunlight_absorbed_by_an_opaque_piece_percent": 51, "daylight_through_a_10_nm_film_percent": 23, "width_of_hyperbolic_range_eV": 0.0, "absorption_of_a_small_sphere_in_water_um2_per_um3": {"400 to 700 nm": 11, "700 to 1350 nm": 6.9}, "mean_interband_ε2_from_800_to_2500_nm": 23}, "structure": {"cell": {"a": 4.367, "c": 8.576}, "sites": [["Zr", "2b", "1/3", "2/3", 0], ["Pd", "2b", "1/3", "2/3", 0.3349], ["Au", "2b", "1/3", "2/3", 0.6646], ["Al", "2a", 0, 0, 0.262]], "relaxed_in": "r²SCAN", "starting_structure": "a calculated one from the Open Quantum Materials Database"}, "ground_state": {"method": "r²SCAN", "program": "dft", "energy_above_hull_meV_per_atom": 46, "magnetic_order": "none"}, "notes_on_the_results": {"notes": ["The free electrons' plasma energy is 3.20 eV (3.5 across c and 2.4 along c). The plasmon is given for light polarised across c, where the crystal conducts best. That polarisation's ε₁ first rises through zero at 0.59 eV, but with an ε₂ of 23 that is too damped to count as a plasmon. The lowest zero that is sharp, or has little loss, is the plasmon at 13.80 eV.", "Up to 8 eV, the mean ε₂ of the transitions between bands has local peaks of 37 at 0.9 eV and 23 at 2.4 eV. For light polarised across c, the ε₂ of the transitions between bands is already over 1 at 0.3 eV, the lowest energy that is looked at, so no onset is given. A clear window, in which it stays under 1 just above the plasmon, is looked for only where the plasmon lies under 5 eV.", "At 633 nm, depending on the polarisation, it reflects 40% across c and 46% along c, a contrast of 5 points by the unrounded values.", "Between 0.5 and 5 eV, a small sphere of it in water absorbs with its most prominent peak at 1.48 eV, where its cross-section for each volume is 11 μm² per μm³ and ε is 0.47 + 9.6i for the polarisation that absorbs most. By 5 eV that cross-section has risen further, to 43. The sphere's plasmon needs ε₁ near −3.5 and a small ε₂.", "From 3.19 eV to 3.79 eV, ε₁ is negative for one polarisation and positive for another, and that is the widest of several such stretches. But to count as hyperbolic it has to be larger in size than ε₂ in both, and no such range is 0.05 eV wide. Within that stretch it comes nearest at 3.30 eV, where ε is 2.5 + 8.9i across c and −3.3 + 12i along c."]}, "run_times": {"this_property": ["r²SCAN single point with independent-particle optics (8 atoms, 500 k-points, 117 bands, k·p interpolation between the k-points): 77 s on 4 vCPUs (AMD EPYC)."]}}